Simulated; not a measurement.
{"title": "On β-ZrF₄(100), one Zr atom takes 2 acnac in exchange for the surface's halide", "sort": "ligand exchange", "process": "A model of a step in thermal atomic layer etching. Materials and reagents are varied systematically, so this pair needn't be a known or workable etch.", "surface": "β-ZrF₄(100). The reacting atom is one of the top Zr atoms, chosen for its low coordination. It starts with 6 F as neighbours, of which 1 F is terminal.", "notation": "Each energy is that of its equation's right side less the left, so it's negative where energy is released. What isn't in square brackets is a gas. acnac is 4-iminopent-2-en-2-olate.", "series": [{"series": "On fluorides and fluorinated surfaces, a metal atom takes 2 acnac in exchange for the surface's halide", "what_changes": "the surface", "here": "β-ZrF₄(100)"}, {"series": "On β-ZrF₄(100), one Zr atom takes 2 of an anionic ligand in exchange for the surface's halide", "what_changes": "the ligand", "here": "acnac"}, {"series": "On β-ZrF₄(100), one Zr atom takes one acnac after another", "what_changes": "their number", "here": 2}], "method": {"slab": "The slab was cut from the crystal, at r²SCAN+rVV10's lattice, as a stoichiometric and nonpolar one whose ending the learned potential PET-MAD chose. Both its sides were relaxed in r²SCAN+rVV10 before its lowest atoms were held. For this record DFT relaxed all but the 54 held atoms of the slab's 160 (Zr₃₂F₁₂₈), in a periodic cell of 12.59 by 12.59 Å at 75° (1.54 nm²) that is 32.5 Å high.", "dft": "Plane-wave PAW DFT in our DFT code, with a cutoff of 570 eV (around which the plane waves fade out), the Γ point alone, Gaussian smearing of 0.02 eV and a dipole correction. Each gas is one molecule in a box, at the same cutoff. Structures were converged on r²SCAN+rVV10's own forces, to 0.03 eV/Å unless a doubt says otherwise, by our optimiser, in which a learned potential only chooses the next point. Each energy is then a single point with a search for lower electronic states, magnetic ones included. The values in HSE06-D3(BJ), rev-vdW-DF2, RPBE and ωB97M-V are such single points on r²SCAN+rVV10's structures, and not those methods' own minima or saddles. RPBE has no dispersion term, so can put a state that dispersion binds, as it does a large adsorbed molecule, far too high.", "search": "Each changed surface was searched with the potential PET-MAD-S 1.6, learned from r²SCAN without spin, with D3(BJ) added, in 144 to 480 relaxations from random starts, short hot dynamics, ligands placed anew and hops of anions. Only forms in which every ligand is whole and bonded to the reacting atom, and no other metal atom has moved by over 1.6 Å, were counted. Those counts include a deeper search, from new starts and with more moves of anions, for the surface with 2 acnac on its Zr atom and 2 F fewer and the surface without its Zr atom and 4 F. The vacancy was also searched without the limit on moves, which gained 0.1 eV at most. More starts were then made from these states' forms and their relatives' (with other ligands, or more or fewer, on this slab or a like one), and most were first relaxed and ranked with a second learned potential. Such a start led DFT to the given form of [the surface with 2 acnac on its Zr atom and 2 F fewer]. This record's counts and times leave out that ranking, and the starts that weren't kept. Molecules' shapes and spins were searched with the learned potential OrbMol-v2. DFT relaxed the lowest one or few of each, and its own lowest is given. A lower form may exist.", "crystal": "The bulk crystal is ZrF₄ in the space group C2/c, relaxed in r²SCAN+rVV10, with a 3×3×4 mesh of k-points."}, "known_errors": ["This sort missed our check against the temperatures at which chlorosilanes and TiCl₄ begin to etch fluoride powders, which tests only an order. Over 17 cases, the energy of an atom's whole removal from one flat face in r²SCAN+rVV10 put 28 of 38 like pairs (74%) in the measured order, where the mark was 75% and chance gives 50%. Those cases rest on seven slabs, and no other ligand or sort of surface was tested.", "A search with twice the effort and another seed led DFT to a form of one of the changed surfaces over 0.1 eV lower in 11 of 46 repeated cases (by up to 1.33 eV). Those repeats were made without any deeper search. On halides, slabs with 1.5 to 2.1 times the atoms changed 12 cases' energies by 0.076 eV on average (2.1% of their mean size), and by at most 0.22. VASP, on the same structures and where it found the same total moments, changed 26 cases' energies by 0.035 eV on average (1.3% of their mean size), and by at most 0.18. A finer k-mesh changed 24 cases' energies by 0.007 eV on average (0.2% of their mean size), and by at most 0.08.", "With two or more ligands on the atom, one search alone can miss a far lower form. ", "Molecules and crystals passed our check of the changes between like cases, against measured or tabulated enthalpies, which include the vibrations that these energies lack. r²SCAN+rVV10's mean errors, with their shares of the enthalpies' mean size, were 0.17 eV (5%) for 19 sublimations of halides, 0.10 eV (9%) for 13 gaseous dimers and adducts, 0.31 eV (33%) for 9 gas reactions that each exchange two to four F for Cl (half of it from InF₃ alone) and 0.33 eV (35%) for 4 reactions that form gaseous acetylacetonates. In the first two groups its values mostly lie above the enthalpies. On r²SCAN+rVV10's structures the four shares were 4, 8, 50 and 52% in HSE06-D3(BJ); 11, 10, 39 and 46% in rev-vdW-DF2; 43, 42, 41 and 53% in RPBE; 4, 5, 35 and 24% in ωB97M-V.", "Energies are electronic ones, extrapolated to no smearing, with no zero-point, thermal or entropy terms and no spin–orbit coupling. They hold for this slab and coverage, and the slab's size wasn't varied for this case.", "These are differences between minima. No barrier was calculated, nor any decomposition of the ligands, and each gas is the one written molecule, though some would condense or form larger ones."], "doubts": ["Some of these results are doubtful; see the notes after them."], "values": [{"quantity": "energy to take up the last ligand from its acid", "definition": "[the surface with 1 acnac on its Zr atom and 1 F fewer] + Hacnac → [the surface with 2 acnac on its Zr atom and 2 F fewer] + HF", "eV": {"r²SCAN+rVV10": 0.16, "HSE06-D3(BJ)": 0.12, "rev-vdW-DF2": 0.32, "RPBE": 1.56, "ωB97M-V": 0.04}, "agreement": "The 4 methods with dispersion agree on the sign, and span 0.28 eV, or 175% of r²SCAN+rVV10's value. RPBE, without dispersion, has the same sign as r²SCAN+rVV10."}, {"quantity": "energy for the atom to leave with its ligands", "definition": "[the surface with 2 acnac on its Zr atom and 2 F fewer] → [the surface without its Zr atom and 4 F] + ZrF₂(acnac)₂", "eV": {"r²SCAN+rVV10": 4.22, "HSE06-D3(BJ)": 3.9, "rev-vdW-DF2": 3.14, "RPBE": -0.45, "ωB97M-V": 4.32}, "agreement": "The 4 methods with dispersion agree on the sign, and span 1.18 eV, or 28% of r²SCAN+rVV10's value. RPBE, without dispersion, has the opposite sign to r²SCAN+rVV10."}, {"quantity": "energy for the atom to leave as its plain halide", "definition": "[the starting surface] → [the surface without its Zr atom and 4 F] + ZrF₄", "eV": {"r²SCAN+rVV10": 3.45, "HSE06-D3(BJ)": 3.1, "rev-vdW-DF2": 2.56, "RPBE": 0.65, "ωB97M-V": 3.49}, "agreement": "The 4 methods with dispersion agree on the sign, and span 0.93 eV, or 27% of r²SCAN+rVV10's value. RPBE, without dispersion, has the same sign as r²SCAN+rVV10."}, {"quantity": "energy of the whole removal from this site", "definition": "[the starting surface] + 2 Hacnac → [the surface without its Zr atom and 4 F] + ZrF₂(acnac)₂ + 2 HF", "eV": {"r²SCAN+rVV10": 3.37, "HSE06-D3(BJ)": 3.0, "rev-vdW-DF2": 2.67, "RPBE": 1.28, "ωB97M-V": 3.3}, "agreement": "The 4 methods with dispersion agree on the sign, and span 0.70 eV, or 21% of r²SCAN+rVV10's value. RPBE, without dispersion, has the same sign as r²SCAN+rVV10."}, {"quantity": "energy of the whole removal from the bulk crystal", "definition": "[one Zr atom's share of the bulk crystal] + 2 Hacnac → ZrF₂(acnac)₂ + 2 HF", "eV": {"r²SCAN+rVV10": 2.51, "HSE06-D3(BJ)": 2.19, "rev-vdW-DF2": 1.99, "RPBE": 1.01, "ωB97M-V": 2.43}, "agreement": "The 4 methods with dispersion agree on the sign, and span 0.52 eV, or 21% of r²SCAN+rVV10's value. RPBE, without dispersion, has the same sign as r²SCAN+rVV10."}], "notes": ["In the search for the surface with 2 acnac on its Zr atom and 2 F fewer, the learned potential met a form 0.27 eV below the given one, in which a ligand was no longer bonded to the reacting atom, and which DFT didn't calculate. That form was passed over, so the state may be metastable."], "states": {"about": "All of these are r²SCAN+rVV10's, unless a key names another method. An atom's number is its place in the cell, and a bonded neighbour is any atom within about 1.3 times the sum of the covalent radii. A slab's gap and edges are those of the whole thin slab at its k-points, surface states and underside included, so they aren't the material's own. Where a molecule has no bound empty level, its LUMO is a state of its box. The dipole is the whole cell's, and is positive where its positive end is on top. Numbers differ from state to state. Positions are those of the reacting atom, its ligands and their bonded neighbours, or of the atoms around a vacancy, with the vacuum along +z.", "each": [{"state": "the starting surface", "formula": "Zr₃₂F₁₂₈", "bonded_neighbours_Å": {"Zr25": "F143 1.87, F133 2.02, F110 2.03, F119 2.04, F124 2.05, F116 2.12"}, "bonds_that_tie_it_to_the_surface_Å": {"Zr25": [2.02, 2.03, 2.04, 2.05, 2.12]}, "bader_charges_e": {"Zr25": 2.88}, "gap_eV": {"r²SCAN+rVV10": 5.56, "HSE06-D3(BJ)": 7.06}, "band_edges_from_the_vacuum_eV": {"r²SCAN+rVV10": {"highest_filled": -10.82, "lowest_empty": -5.26}, "HSE06-D3(BJ)": {"highest_filled": -11.98, "lowest_empty": -4.92}}, "dipole_e_Å": 0.01, "positions_Å": "Zr25 15.18 11.83 17.91; F110 17.09 11.22 18.23; F116 15.98 12.85 16.23; F119 13.26 11.81 17.20; F124 15.23 10.32 16.52; F133 14.82 13.74 18.44; F143 14.66 11.03 19.52"}, {"state": "the surface with 1 acnac on its Zr atom and 1 F fewer", "formula": "Zr₃₂C₅H₈NOF₁₂₇", "other_starts_relaxed_by_dft_lie_higher_by_eV": [0.08, 0.08, 0.64], "bonded_neighbours_Å": {"Zr25": "O160 2.01, F133 2.08, F110 2.08, F119 2.08, F116 2.13, F124 2.15, N166 2.17"}, "bonds_that_tie_it_to_the_surface_Å": {"Zr25": [2.08, 2.08, 2.08, 2.13, 2.15]}, "ligands'_bonds_to_metal_atoms_Å": ["acnac: O160–Zr25 2.01, N166–Zr25 2.17"], "rise_from_its_starting_place_Å": 0.07, "bader_charges_e": {"Zr25": 2.81, "O160": -1.21, "N166": -1.32, "sum over the ligands": -0.41}, "gap_eV": {"r²SCAN+rVV10": 2.58, "HSE06-D3(BJ)": 3.41}, "dipole_e_Å": 0.92}, {"state": "the surface with 2 acnac on its Zr atom and 2 F fewer", "formula": "Zr₃₂C₁₀H₁₆N₂O₂F₁₂₆", "other_starts_relaxed_by_dft_lie_higher_by_eV": [0.14, 0.16, 0.32, 0.37, 0.5, 0.53], "bonded_neighbours_Å": {"Zr25": "O174 2.04, F119 2.12, F110 2.15, F124 2.19, F133 2.19, F116 2.23, N180 2.21, N165 2.24"}, "bonds_that_tie_it_to_the_surface_Å": {"Zr25": [2.12, 2.15, 2.19, 2.19, 2.23]}, "ligands'_bonds_to_metal_atoms_Å": ["acnac: O159–Zr24 2.00, N165–Zr25 2.24", "acnac: O174–Zr25 2.04, N180–Zr25 2.21"], "rise_from_its_starting_place_Å": 0.13, "bader_charges_e": {"Zr25": 2.79, "O159": -1.27, "N165": -1.3, "O174": -1.23, "N180": -1.31, "sum over the ligands": -0.99}, "gap_eV": {"r²SCAN+rVV10": 2.38, "HSE06-D3(BJ)": 3.2}, "band_edges_from_the_vacuum_eV": {"r²SCAN+rVV10": {"highest_filled": -5.88, "lowest_empty": -3.5}, "HSE06-D3(BJ)": {"highest_filled": -6.33, "lowest_empty": -3.13}}, "dipole_e_Å": 1.51, "positions_Å": "Zr24 13.90 15.77 17.94; Zr25 15.16 11.82 18.04; F110 17.14 10.99 18.14; F116 16.02 12.90 16.28; F119 13.23 11.53 17.21; F124 15.30 10.42 16.37; F133 14.15 13.74 17.77; O159 15.40 15.95 19.26; C160 16.21 16.00 20.29; C161 16.19 17.28 21.04; C162 16.98 14.94 20.70; C163 16.92 13.63 20.14; C164 17.37 12.47 20.96; N165 16.46 13.41 18.94; H166 16.42 18.09 20.36; H167 15.17 17.46 21.42; H168 16.89 17.27 21.87; H169 17.57 15.08 21.59; H170 18.44 12.33 20.80; H171 17.20 12.65 22.02; H172 16.88 11.55 20.66; H173 16.29 14.29 18.46; O174 14.96 10.05 19.04; C175 14.52 9.53 20.15; C176 14.92 8.12 20.41; C177 13.77 10.26 21.05; C178 13.47 11.62 20.84; C179 12.52 12.28 21.78; N180 14.00 12.32 19.86; H181 14.38 7.72 21.27; H182 15.99 8.08 20.59; H183 14.74 7.50 19.53; H184 13.38 9.77 21.92; H185 12.84 12.15 22.82; H186 11.54 11.81 21.68; H187 12.41 13.35 21.57; H188 13.65 13.27 19.86"}, {"state": "Hacnac", "formula": "C₅H₉NO", "bonded_neighbours_Å": {"H1": "N8 1.02"}, "bader_charges_e": {"H1": 0.51, "O2": -1.21, "N8": -1.28}}, {"state": "HF", "formula": "HF", "bonded_neighbours_Å": {"H1": "F2 0.92"}, "bader_charges_e": {"H1": 0.72, "F2": -0.72}}, {"state": "the surface without its Zr atom and 4 F", "formula": "Zr₃₁F₁₂₄", "other_starts_relaxed_by_dft_lie_higher_by_eV": [0.0, 0.06, 0.11, 0.2], "bonded_neighbours_Å": {"F121": "Zr27 1.91", "F129": "Zr24 1.89", "F109": "Zr21 1.89", "Zr24": "F139 1.89, F129 1.89, F114 2.02, F115 2.12, F140 2.15, F120 2.17", "Zr21": "F109 1.89, F137 1.89, F138 2.05, F110 2.08, F112 2.13, F124 2.15", "Zr23": "F144 1.86, F111 2.04, F113 2.07, F116 2.07, F132 2.08, F123 2.09", "Zr26": "F89 2.03, F69 2.04, F120 2.05, F91 2.05, F67 2.09, F131 2.10, F128 2.11", "F116": "Zr23 2.07, Zr7 2.21"}, "gap_eV": {"r²SCAN+rVV10": 5.34, "HSE06-D3(BJ)": 6.87}, "dipole_e_Å": -0.05, "positions_Å": "Zr21 18.72 9.60 18.00; Zr23 11.12 11.19 16.97; Zr24 13.94 15.61 17.89; Zr26 16.74 14.57 15.05; F109 17.22 10.01 19.06; F116 12.07 10.85 15.17; F121 15.20 10.43 16.27; F129 13.27 13.93 18.42"}, {"state": "ZrF₂(acnac)₂", "formula": "ZrC₁₀H₁₆N₂O₂F₂", "other_starts_relaxed_by_dft_lie_higher_by_eV": [0.09], "bonded_neighbours_Å": {"Zr1": "F2 1.94, F3 1.94, O19 2.10, O4 2.10, N25 2.27, N10 2.27"}, "bader_charges_e": {"Zr1": 2.73, "F2": -0.73, "F3": -0.73, "O4": -1.26, "N10": -1.31, "O19": -1.26, "N25": -1.31}, "homo_lumo_gap_eV": {"r²SCAN+rVV10": 3.49, "HSE06-D3(BJ)": 4.27}, "positions_Å": "Zr1 11.48 9.71 7.71; F2 11.65 11.25 6.54; F3 11.16 8.37 6.34; O4 12.58 10.63 9.23; C5 13.75 10.62 9.77; C6 13.96 11.58 10.89; C7 14.76 9.79 9.34; C8 14.63 8.86 8.27; C9 15.83 8.03 7.94; N10 13.51 8.72 7.59; H11 13.77 12.60 10.54; H12 13.22 11.38 11.68; H13 14.96 11.53 11.31; H14 15.72 9.84 9.84; H15 16.67 8.67 7.69; H16 16.13 7.44 8.81; H17 15.63 7.35 7.11; H18 13.59 8.01 6.87; O19 10.56 8.56 9.19; C20 9.46 8.48 9.86; C21 9.39 7.35 10.84; C22 8.42 9.36 9.70; C23 8.43 10.44 8.78; C24 7.21 11.32 8.74; N25 9.45 10.69 8.00; H26 9.52 6.40 10.31; H27 10.21 7.43 11.55; H28 8.44 7.33 11.38; H29 7.53 9.23 10.30; H30 7.06 11.79 9.72; H31 7.30 12.10 7.99; H32 6.32 10.72 8.53; H33 9.30 11.51 7.41"}, {"state": "ZrF₄", "formula": "ZrF₄", "bonded_neighbours_Å": {"Zr1": "F5 1.90, F3 1.90, F2 1.90, F4 1.90"}, "bader_charges_e": {"Zr1": 2.75, "F5": -0.69}}]}, "notes_on_the_results": {"doubts": ["In the surface with 2 acnac on its Zr atom and 2 F fewer the ligands come within 2.3 Å of their periodic images, so its energy is that of a crowded layer."]}, "run_times": ["r²SCAN+rVV10 relaxation in our DFT code, with the learned potential PET-MAD choosing the steps, 22 runs (155 to 188 atoms): 52 to 604 s each on 16 vCPUs (AMD EPYC, AMD EPYC 9755, Intel Xeon).", "r²SCAN+rVV10 single point in our DFT code, with a search for lower electronic states, 22 runs (155 to 188 atoms): 105 to 1,202 s each on 16 vCPUs (AMD EPYC, AMD EPYC 9755, Intel Xeon, Intel Xeon 6975P-C).", "search for low forms with the learned potential PET-MAD and D3(BJ), 5 runs (155 to 188 atoms): 2,309 to 5,753 s each on 16 vCPUs (AMD EPYC, Intel Xeon).", "search for low forms with the learned potential PET-MAD and D3(BJ), 3 runs (155 to 160 atoms): 2,904 to 3,748 s each on 32 vCPUs (AMD EPYC).", "rev-vdW-DF2 single point in our DFT code, with a search for lower electronic states, 5 runs (155 to 188 atoms): 51 to 172 s each on 16 vCPUs (AMD EPYC, AMD EPYC 9755).", "RPBE single point in our DFT code, with a search for lower electronic states, 5 runs (155 to 188 atoms): 42 to 149 s each on 16 vCPUs (AMD EPYC, AMD EPYC 9755).", "HSE06-D3(BJ) single point in our DFT code, with a search for lower electronic states, 2 runs (155 to 160 atoms): 21 to 23 s each on one H200.", "ωB97M-V single point in our DFT code, with a search for lower electronic states (160 atoms): 59 s on one H200.", "HSE06-D3(BJ) single point in our DFT code, with a search for lower electronic states (174 atoms): 965 s on 16 vCPUs (AMD EPYC).", "a run of our DFT code that needed more memory (174 atoms): 1,317 s on 16 vCPUs (AMD EPYC).", "ωB97M-V single point in our DFT code, with a search for lower electronic states (174 atoms): 1,269 s on 32 vCPUs (AMD EPYC).", "HSE06-D3(BJ) single point in our DFT code, with a search for lower electronic states, 2 runs (155 to 188 atoms): 22 to 27 s each on one H100.", "ωB97M-V single point in our DFT code, with a search for lower electronic states, 3 runs (155 to 188 atoms): 62 to 66 s each on one H100.", "search for a molecule's low forms with the learned potential OrbMol-v2, 4 runs (2 to 33 atoms): 13 to 255 s each on 8 vCPUs (AMD EPYC, Intel Xeon).", "r²SCAN+rVV10 relaxation of a molecule in our DFT code, with the learned potential OrbMol-v2 choosing the steps, 5 runs (2 to 33 atoms): 12 to 141 s each on 16 vCPUs (AMD EPYC, Intel Xeon).", "r²SCAN+rVV10 single point of a molecule in our DFT code, with a search for lower electronic states, 3 runs (2 to 16 atoms): 32 to 53 s each on 8 vCPUs (AMD EPYC).", "rev-vdW-DF2 single point of a molecule in our DFT code, with a search for lower electronic states, 3 runs (2 to 16 atoms): 18 to 33 s each on 8 vCPUs (AMD EPYC).", "RPBE single point of a molecule in our DFT code, with a search for lower electronic states, 3 runs (2 to 16 atoms): 9 to 18 s each on 8 vCPUs (AMD EPYC).", "HSE06-D3(BJ) single point of a molecule in our DFT code, with a search for lower electronic states, 2 runs (5 to 16 atoms): 12 to 19 s each on one H200.", "ωB97M-V single point of a molecule in our DFT code, with a search for lower electronic states, 2 runs (5 to 16 atoms): 14 to 20 s each on one H200.", "HSE06-D3(BJ) single point of a molecule in our DFT code, with a search for lower electronic states (2 atoms): 19 s on 8 vCPUs (AMD EPYC).", "ωB97M-V single point of a molecule in our DFT code, with a search for lower electronic states (2 atoms): 66 s on 8 vCPUs (AMD EPYC).", "r²SCAN+rVV10 single point of a molecule in our DFT code, with a search for lower electronic states, 2 runs (33 atoms): 138 to 247 s each on 16 vCPUs (AMD EPYC, Intel Xeon).", "rev-vdW-DF2 single point of a molecule in our DFT code, with a search for lower electronic states (33 atoms): 84 s on 16 vCPUs (AMD EPYC 9755).", "RPBE single point of a molecule in our DFT code, with a search for lower electronic states (33 atoms): 52 s on 16 vCPUs (AMD EPYC 9755).", "HSE06-D3(BJ) single point of a molecule in our DFT code, with a search for lower electronic states (33 atoms): 13 s on one H100.", "ωB97M-V single point of a molecule in our DFT code, with a search for lower electronic states (33 atoms): 25 s on one H100.", "r²SCAN+rVV10 single point of the bulk crystal in our DFT code, with a search for lower electronic states (30 atoms): 18 s on 16 vCPUs (AMD EPYC).", "rev-vdW-DF2 single point of the bulk crystal in our DFT code, with a search for lower electronic states (30 atoms): 11 s on 16 vCPUs (AMD EPYC).", "RPBE single point of the bulk crystal in our DFT code, with a search for lower electronic states (30 atoms): 10 s on 16 vCPUs (AMD EPYC).", "HSE06-D3(BJ) single point of the bulk crystal in our DFT code, with a search for lower electronic states (30 atoms): 23 s on one H200.", "ωB97M-V single point of the bulk crystal in our DFT code, with a search for lower electronic states (30 atoms): 36 s on one H200."]}